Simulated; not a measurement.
{"reaction": "Hf(OiPr)4 + HF → HfF(OiPr)3 + iPrOH", "what": "Exchange of OiPr in tetraisopropoxohafnium with HF, in the gas", "ligands": {"OiPr": "isopropoxo"}, "about": "Each species is calculated as one uncharged molecule in vacuum, in its lowest form found, whatever its form in a real solid, liquid or vapour. Molecules are chosen to fill series, and some have never been made.", "series": ["Exchange of OiPr in M(OiPr)4 with HF, in the gas", "Exchange of X in HfX4 with HF, in the gas", "Exchange of OiPr in Hf(OiPr)4 with a co-reactant, in the gas"], "method": {"program": "The DFT code, in Gaussian basis sets, with all electrons and scalar relativity (X2C).", "structures": "Shapes, conformers and spins were searched with the learned potential OrbMol-v2. The lowest few of each spin were then relaxed in PBE0-D3(BJ), which also gave the harmonic vibrations. That used x2c-TZVPPall on C and H, and the energies' basis on other atoms.", "energies": "Single points on those structures, each with a search for lower electronic states, in x2c-TZVPPall (quadruple zeta from K on) with added diffuse functions, and with no counterpoise correction. Open shells are unrestricted, and so is a singlet where that lowers it. Each species has the spin that is lowest in ωB97M-V, which is the main method. ωB97M(2) is a double hybrid.", "thermal_terms": "An ideal gas at 1 bar, of rigid rotors with PBE0-D3(BJ)'s unscaled harmonic vibrations. The entropy of modes under about 100 cm⁻¹ is damped by Grimme's formula. Only one conformer counts, so entropies and free energies of floppy molecules are rough. All the methods share these terms, and the spin–orbit shift.", "charges_and_bond_orders": "Intrinsic charges and spin populations come from the DFT code's own form of intrinsic atomic orbitals, and bond orders are Wiberg–Mayer indices in similar orbitals.", "spin_orbit_coupling": "Its shift is that of self-consistent two-component PBE0, in a triple-zeta basis with spin–orbit core potentials on heavy atoms. A light degenerate radical has its first-order lowering instead, and a free F, Cl or Br atom has its hydride's shift plus that lowering (an atom's from the DFT code's built-in PBE atom)."}, "check_against_measurements": "This reaction counts as unchecked, as the check had too few cases like it. On 30 measured exchange enthalpies (nearly all the mean, per ligand, of replacing all of a centre's halides, methyls or hydrides with HF or water), ωB97M-V is off by a mean of 5 kJ/mol (11%), and passes the marks that were set beforehand.", "check_of_the_search": "Of 139 random reactions that were searched again, with 2.5 times the effort and other random starts, 0 of 263 species and 2 of 32 saddles came out over 4 kJ/mol lower. The largest fall in a barrier was 41 kJ/mol (13%). The reaction enthalpies moved by a mean of 0.1 kJ/mol (0.04%). That leaves out 1 whose repeat hadn't ended.", "products_less_reactants": {"enthalpy_at_298_K_kJ_per_mol": {"ωB97M-V": -46.9, "PBE0-D3(BJ)": -45.8, "r²SCAN-D4": -50.4, "ωB97M(2)": -42.7}, "agreement": "The 4 values agree on its sign. They span 8 kJ/mol, or 16% of ωB97M-V's.", "its_parts_kJ_per_mol": {"ωB97M-V electronic energy": -50.4, "spin–orbit shift": 0.0, "PBE0-D3(BJ) zero-point energy": 8.9, "heating to 298 K": -5.5}, "PBE0-D3(BJ)_entropy_at_298_K_J_per_mol_K": 21, "ωB97M-V_Gibbs_energy_at_1_bar_kJ_per_mol": {"298 K": -53, "500 K": -60, "700 K": -67}, "D3(BJ)_dispersion's_part_of_PBE0's_value_kJ_per_mol": 7.3}, "barrier": {"path": "One step, in the reactant's spin, in which one molecule of the co-reactant binds to the centre, and passes a hydrogen to the leaving ligand's donor atom. No other mechanism was searched, and one may be faster. Any complex of the two reactants isn't calculated here. Where a Lewis acid meets a base such as NH3 or H2O, the barrier from their complex can be higher by 100 kJ/mol or more.", "search": "It's the lowest found in 48 tries with the learned potential OrbMol-v2, refined in PBE0-D3(BJ). Only the potential's own saddle, which lies close by, was followed downhill to both sides. ", "check_against_measurements": "This kind of step is unchecked, as the check had no such case. A check on 9 measured activation energies (of β-hydride elimination from alkyls of B, Al and Ga, and of the decay of SiH4, Si2H6 and GeH4) missed its marks, as only 5 gave a saddle in PBE0. With ωB97M-V added for such saddles, 9 of the same cases give one, and ωB97M-V is off by a mean of 10 kJ/mol (6.3%), and most on Si2H6, whose saddle lies under its products. Its changes between like molecules are 83% off, and too few are clear for a verdict.", "notes": ["The saddle lies below the separate reactants, which first bind to each other.", "In enthalpy the saddle lies below the separate products, so parting those takes more than this barrier."], "from_the_separate_reactants_to_the_saddle_without_tunnelling": {"enthalpy_at_298_K_kJ_per_mol": {"ωB97M-V": -46.9, "PBE0-D3(BJ)": -45.5, "r²SCAN-D4": -53.8, "ωB97M(2)": -43.2}, "agreement": "The 4 values agree on its sign. They span 11 kJ/mol, or 23% of ωB97M-V's.", "its_parts_kJ_per_mol": {"ωB97M-V electronic energy": -45.4, "spin–orbit shift": 0.2, "PBE0-D3(BJ) zero-point energy": 4.8, "heating to 298 K": -6.5}, "PBE0-D3(BJ)_entropy_at_298_K_J_per_mol_K": -171, "ωB97M-V_Gibbs_energy_at_1_bar_kJ_per_mol": {"298 K": 4, "500 K": 40, "700 K": 75}, "D3(BJ)_dispersion's_part_of_PBE0's_value_kJ_per_mol": -14.1}, "saddle_in_PBE0-D3(BJ)": {"imaginary_wavenumber_cm⁻¹": 117, "breaking": [{"bond": "F–H", "length_Å": 1.055, "order": 0.45}, {"bond": "Hf–O", "length_Å": 2.073, "order": 0.59}], "forming": [{"bond": "O–H", "length_Å": 1.31, "order": 0.32}, {"bond": "Hf–F", "length_Å": 2.369, "order": 0.21}], "moving_hydrogen's_intrinsic_charge_e": 0.43, "centre's_intrinsic_charge_e": 1.58, "atoms_Å": "Hf 0.000 0.000 0.000; C -0.027 -3.370 -1.888; C -0.275 -2.027 -2.548; C -1.677 -1.921 -3.118; O -0.060 -0.996 -1.630; H -0.133 -4.184 -2.609; H -0.745 -3.528 -1.079; H 0.977 -3.407 -1.463; H 0.446 -1.899 -3.366; H -2.415 -2.044 -2.320; H -1.852 -2.691 -3.871; H -1.829 -0.944 -3.580; C 2.542 2.959 0.211; C 2.366 1.894 1.273; C 1.493 2.364 2.420; O 1.815 0.730 0.686; H 3.178 2.594 -0.596; H 3.000 3.856 0.634; H 1.571 3.230 -0.210; H 3.352 1.619 1.666; H 1.371 1.572 3.161; H 0.505 2.648 2.049; H 1.934 3.232 2.915; C -2.777 0.416 2.730; C -2.353 -0.884 2.073; C -3.442 -1.458 1.187; O -1.191 -0.683 1.325; H -3.018 1.160 1.967; H -1.971 0.810 3.350; H -3.657 0.268 3.358; H -2.119 -1.615 2.858; H -3.698 -0.746 0.397; H -3.104 -2.384 0.719; H -4.345 -1.672 1.764; C -1.750 3.815 -0.044; C -1.558 2.690 -1.044; C -2.882 2.123 -1.523; O -0.785 1.677 -0.475; H -0.786 4.210 0.281; H -2.284 3.448 0.836; H -2.326 4.632 -0.483; H -1.013 3.084 -1.914; H -2.713 1.303 -2.223; H -3.478 2.889 -2.022; H -3.454 1.739 -0.675; F 1.658 -1.510 0.763; H 2.052 -0.541 0.898"}}, "rates": {"method": "Transition-state theory for this one path, with no tunnelling or recrossing, for a free precursor molecule in 100 Pa of the co-reactant. It's capped where the step or its reverse would outrun the collisions of hard spheres 5 Å across. Where the two bind by over about 90 kJ/mol, most of the precursor can be held as their complex, and reacts more slowly than this. It's the forward rate alone, in the high-pressure limit, so a small molecule at a reactor's pressure can be far slower, and a surface far faster. The rates aren't checked against measurements, and an error of 10 kJ/mol changes one 8-fold at 300 °C. The methods share their entropies, whose error can be tenfold too, and isn't in the spread.", "200 °C": {"log10_of_the_rate_per_s": {"ωB97M-V": 6.2, "PBE0-D3(BJ)": 6.0, "r²SCAN-D4": 6.9, "ωB97M(2)": 5.7}, "spread_across_methods_in_powers_of_ten": 1.2, "in_ωB97M-V": {"set_by": "the saddle", "ΔH_kJ_per_mol": -49, "log10_of_the_prefactor_of_exp(−ΔH/RT)_per_s": 0.8}}, "300 °C": {"log10_of_the_rate_per_s": {"ωB97M-V": 5.3, "PBE0-D3(BJ)": 5.2, "r²SCAN-D4": 5.9, "ωB97M(2)": 4.9}, "spread_across_methods_in_powers_of_ten": 1.0, "in_ωB97M-V": {"set_by": "the saddle", "ΔH_kJ_per_mol": -49, "log10_of_the_prefactor_of_exp(−ΔH/RT)_per_s": 0.8}}, "400 °C": {"log10_of_the_rate_per_s": {"ωB97M-V": 4.7, "PBE0-D3(BJ)": 4.6, "r²SCAN-D4": 5.2, "ωB97M(2)": 4.4}, "spread_across_methods_in_powers_of_ten": 0.8, "in_ωB97M-V": {"set_by": "the saddle", "ΔH_kJ_per_mol": -49, "log10_of_the_prefactor_of_exp(−ΔH/RT)_per_s": 0.9}}}, "species": [{"species": "Hf(OiPr)4", "name": "tetraisopropoxohafnium", "formula": "C12H28HfO4", "spin": "singlet", "starts_relaxed": {"by the learned potential": 52, "by DFT, until clearly higher": 2}, "in_PBE0-D3(BJ)": {"bonds_to_the_centre": [{"ligand": "OiPr", "count": 4, "distances_Å": {"Hf–O": 1.918}, "bond_order": 0.97, "relaxed_force_constant_N_per_m": 378, "ligand's_intrinsic_charge_e": -0.39}], "angles_degrees": {"O–Hf–O": [109, 110]}, "centre's_charge_e": {"intrinsic": 1.54, "Bader": 2.68}, "dipole_moment_D": 0.28, "highest_filled_level_eV": -7.36, "orbital_gap_eV": 7.09, "zero_point_energy_kJ_per_mol": 1026.5, "entropy_at_298_K_J_per_mol_K": 736, "strongest_harmonic_infrared_bands_[cm⁻¹,km/mol]": [[1052, 486], [1211, 1738], [2994, 204], [3124, 144], [3129, 311]], "atoms_Å": "Hf 0.000 0.000 0.000; C 1.742 -1.282 -3.388; C 1.019 -2.096 -2.332; C 1.944 -3.081 -1.641; O 0.440 -1.246 -1.390; H 2.159 -1.929 -4.163; H 2.560 -0.719 -2.931; H 1.058 -0.574 -3.859; H 0.211 -2.660 -2.819; H 2.763 -2.546 -1.154; H 2.371 -3.786 -2.357; H 1.401 -3.645 -0.882; C 2.559 0.912 2.973; C 2.804 0.910 1.475; C 3.842 -0.120 1.071; O 1.608 0.671 0.799; H 1.803 1.653 3.234; H 3.476 1.146 3.518; H 2.205 -0.070 3.296; H 3.165 1.905 1.180; H 3.988 -0.110 -0.010; H 3.511 -1.120 1.363; H 4.801 0.080 1.552; C -0.866 -1.655 3.584; C -1.784 -1.389 2.406; C -2.887 -0.408 2.755; O -1.044 -0.907 1.327; H -0.399 -0.723 3.913; H -0.077 -2.354 3.302; H -1.420 -2.079 4.423; H -2.245 -2.339 2.101; H -2.455 0.544 3.074; H -3.522 -0.222 1.888; H -3.510 -0.793 3.566; C -3.258 2.224 -0.616; C -1.910 2.354 -1.300; C -2.002 2.097 -2.792; O -0.996 1.474 -0.721; H -3.161 2.399 0.457; H -3.657 1.217 -0.764; H -3.974 2.942 -1.021; H -1.538 3.377 -1.144; H -1.020 2.190 -3.257; H -2.680 2.808 -3.270; H -2.375 1.087 -2.976"}}, {"species": "HF", "name": "hydrogen fluoride", "formula": "HF", "smiles": "F", "spin": "singlet"}, {"species": "HfF(OiPr)3", "name": "fluorotriisopropoxohafnium", "formula": "C9H21FHfO3", "spin": "singlet", "starts_relaxed": {"by the learned potential": 48, "by DFT, until clearly higher": 2}, "in_PBE0-D3(BJ)": {"bonds_to_the_centre": [{"ligand": "F", "count": 1, "distances_Å": {"Hf–F": 1.923}, "bond_order": 0.76, "relaxed_force_constant_N_per_m": 371, "ligand's_intrinsic_charge_e": -0.54}, {"ligand": "OiPr", "count": 3, "distances_Å": {"Hf–O": 1.907}, "bond_order": 1.0, "relaxed_force_constant_N_per_m": 399, "ligand's_intrinsic_charge_e": -0.37}], "angles_degrees": {"F–Hf–O": [109], "O–Hf–O": [110]}, "centre's_charge_e": {"intrinsic": 1.64, "Bader": 2.7}, "dipole_moment_D": 3.31, "highest_filled_level_eV": -7.73, "orbital_gap_eV": 7.39, "zero_point_energy_kJ_per_mol": 776.4, "entropy_at_298_K_J_per_mol_K": 626, "strongest_harmonic_infrared_bands_[cm⁻¹,km/mol]": [[1053, 277], [1183, 189], [1205, 832], [1258, 179], [3130, 164]], "atoms_Å": "Hf 0.000 0.000 0.000; F 0.673 1.639 0.746; C -1.676 -2.975 2.015; C -0.253 -2.468 2.157; C 0.769 -3.522 1.780; O -0.074 -1.328 1.368; H -1.848 -3.837 2.662; H -1.865 -3.277 0.982; H -2.389 -2.194 2.281; H -0.088 -2.175 3.202; H 1.781 -3.127 1.882; H 0.674 -4.400 2.421; H 0.625 -3.833 0.743; C -4.021 -0.272 -0.252; C -3.023 0.242 -1.272; C -2.990 -0.616 -2.522; O -1.748 0.300 -0.701; H -5.032 -0.276 -0.667; H -3.766 -1.292 0.044; H -4.016 0.356 0.639; H -3.306 1.264 -1.555; H -2.257 -0.231 -3.232; H -2.717 -1.643 -2.265; H -3.968 -0.633 -3.008; C 2.171 -2.641 -2.056; C 1.844 -1.211 -2.442; C 1.020 -1.138 -3.713; O 1.162 -0.580 -1.396; H 2.747 -2.666 -1.130; H 2.752 -3.131 -2.839; H 1.250 -3.209 -1.903; H 2.784 -0.667 -2.600; H 1.559 -1.583 -4.551; H 0.790 -0.101 -3.961; H 0.079 -1.678 -3.583"}}, {"species": "iPrOH", "name": "isopropanol", "formula": "C3H8O", "smiles": "CC(C)O", "spin": "singlet"}], "run_times": ["search over shapes, conformers and spins, with the learned potential OrbMol-v2, 4 runs (2 to 45 atoms): 10 to 563 s each on 4 vCPUs (AMD EPYC).", "PBE0-D3(BJ) relaxations and vibrations, in the DFT code (45 atoms): 393 s on 32 vCPUs (AMD EPYC).", "single points in four functionals, with PBE0's charges and bond orders, in the DFT code, 2 runs (45 to 47 atoms): 132 to 163 s each on 32 vCPUs (AMD EPYC).", "PBE0-D3(BJ) relaxations and vibrations, in the DFT code, 2 runs (2 to 12 atoms): 4 to 21 s each on 4 vCPUs (AMD EPYC).", "single points in four functionals, with PBE0's charges and bond orders, in the DFT code, 2 runs (2 to 12 atoms): 9 to 40 s each on 4 vCPUs (AMD EPYC).", "PBE0-D3(BJ) relaxations and vibrations, in the DFT code (35 atoms): 412 s on 16 vCPUs (AMD EPYC).", "single points in four functionals, with PBE0's charges and bond orders, in the DFT code (35 atoms): 178 s on 16 vCPUs (AMD EPYC).", "PBE0 single points without and with spin–orbit coupling, in the DFT code, 3 runs (35 to 47 atoms): 15 to 26 s each on 16 vCPUs (AMD EPYC).", "PBE0 single points without and with spin–orbit coupling, in the DFT code, 2 runs (2 to 12 atoms): 3 to 5 s each on 4 vCPUs (AMD EPYC).", "search for the saddle point, with the learned potential OrbMol-v2 (47 atoms): 3,260 s on 4 vCPUs (AMD EPYC).", "PBE0-D3(BJ) saddle search and vibrations, in the DFT code (47 atoms): 330 s on 32 vCPUs (AMD EPYC)."]}